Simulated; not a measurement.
{"formula": "RbBr", "space_group": "Fm-3m", "property": "the optical frequencies, with the atoms that move in each", "method": {"name": "lattice dynamics at Γ, starting from the crystal as relaxed in PBE+D3", "program": "our DFT code", "run_in": "PBE+D3", "as_run": ["Our DFT code calculated the vibrations at Γ by perturbation theory in PBE+D3, for the relaxed crystal."], "in_general": "The harmonic frequencies at the zone centre of the primitive cell are calculated in the ground state's own method and magnetic order, for a metal or an insulator. They leave out the longitudinal shift, anharmonicity and the rest of the zone, so they can't show that a crystal is stable. Against 15 or more crystals' measurements, r²SCAN's and HSE06's highest frequency was typically 2 or 3% off, more if soft. Our DFT code gives the force constants, or VASP the forces on displaced atoms, from which our own scripts take them. The scripts impose the crystal's symmetry and the acoustic sum rule, and find the modes."}, "notes": ["Our DFT code calculated the vibrations at Γ by perturbation theory in PBE+D3, for the relaxed crystal."], "structure": {"cell": {"a": 6.886}, "sites": [["Rb", "4a", 0, 0, 0], ["Br", "4b", 0.5, 0.5, 0.5]], "relaxed_in": "PBE+D3", "starting_structure": "a measured one from the Crystallography Open Database"}, "values": {"lowest_optical_vibration_at_Γ_in_cm⁻¹": 88, "highest_vibration_at_Γ_without_the_longitudinal_shift_in_cm⁻¹": 88}, "notes_on_the_results": {"notes": ["Optical vibrations at Γ in cm⁻¹: 88 (×3). Its kinetic energy is 52% Br and 48% Rb. In a polar crystal these are the transverse frequencies.", "Each element's frequency in cm⁻¹, if one of its atoms moved in every primitive cell, all in step, with the other atoms held, as a root mean square over sites and directions: Rb 61 and Br 63. The root mean square of all the frequencies at Γ, with the three acoustic ones as zero, is 62 cm⁻¹."]}, "run_times": {"this_calculation": ["Our DFT code, PBE+D3 DFPT Γ-point phonons with their ground state (2 atoms, 5×5×5 k-mesh): 3 s on 4 vCPUs (Intel Xeon)."]}}